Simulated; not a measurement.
{"formula": "La5Pd2Ge2", "space_group": "Cmce", "property": "electric field gradients and quadrupole couplings", "method": {"name": "r²SCAN", "program": "our DFT code", "known_error": "In our tests on 74 crystals, 83 quadrupole couplings of various elements lay typically 10% from the measured ones, and within 25% four times in five, though small ones can be far off."}, "notes": ["The gradients are for atoms at rest. Vzz is the tensor's principal value of largest size. A coupling is the size of eQVzz/h, for the isotope's tabulated quadrupole moment Q (Stone, IAEA, INDC(NDS)-0833, 2021). A site's number counts its element's sites in the structure's order.", "The gradient at Pd is what is left of large parts that cancel. In our repeats of gradients over 0.3 × 10²¹ V/m² that passed our other checks, our DFT code's and VASP's sizes differed by over a quarter at 3 of 36 sites of Pd and 12 of 55 of Pt."], "caution": "Some of these results are doubtful; see the notes after them.", "values": {"sites": {"La1": {"Vzz_1e21_V_per_m2": 13.9, "asymmetry": 0.14, "Vzz_axis": "along a (towards a neighbouring Pd)", "isotope": "139La", "quadrupole_coupling_size_MHz": 69.3, "highest_NQR_line_MHz": 14.8}, "La2": {"Vzz_1e21_V_per_m2": -5.46, "asymmetry": 0.77, "Vzz_axis": "at 13° to its shortest bond (to Pd)", "isotope": "139La", "quadrupole_coupling_size_MHz": 27.2, "highest_NQR_line_MHz": 5.46}, "Pd": {"Vzz_1e21_V_per_m2": -6.77, "asymmetry": 0.02, "isotope": "105Pd", "quadrupole_coupling_size_MHz": 108, "highest_NQR_line_MHz": 32.4}, "Ge": {"Vzz_1e21_V_per_m2": 9.8, "asymmetry": 0.38, "isotope": "73Ge", "quadrupole_coupling_size_MHz": 46.4, "highest_NQR_line_MHz": 7.65}}}, "structure": {"cell": {"a": 15.4, "b": 8.036, "c": 8.091}, "sites": [["La", "4a", 0, 0, 0], ["La", "16g", 0.1406, 0.1696, 0.333], ["Pd", "8d", 0.1997, 0, 0], ["Ge", "8f", 0, 0.1272, 0.6256]], "relaxed_in": "r²SCAN", "starting_structure": "a calculated one from the Alexandria database"}, "ground_state": {"method": "r²SCAN", "program": "our DFT code", "energy_above_hull_meV_per_atom": 95, "magnetic_order": "none"}, "notes_on_the_results": {"notes": ["At Pd and Ge, a coarser mesh of k-points may change the gradient by up to a quarter, or by 0.04 × 10²¹ V/m² where it is small."]}, "run_times": {"this_property": ["Our DFT code, r²SCAN single point with electric field gradients, 2 runs (18 atoms): 28 s (200 k-points) and 50 s (448 k-points) on 16 vCPUs (Intel Xeon)."]}}